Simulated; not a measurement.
{"formula": "Rb2Be(SO4)2·2H2O", "space_group": "P2_1/c", "property": "band gap under pressure", "method": {"name": "r²SCAN, from cells of slightly less and more volume with the shape and atoms relaxed, at 0 K", "program": "dft", "known_error": "In our tests of r²SCAN on nine mostly stiff crystals without moments, the gap's dE/d ln V was on average 1.0 eV from the measured one and its dE/dP 7 meV per GPa, though a soft crystal's error per GPa can be many times that."}, "notes": ["The remaining notes are on the crystal's structure and ground state.", "The gap in r²SCAN is typically 20 to 30% too narrow, by our tests."], "structure": {"cell": {"a": 11.373, "b": 11.908, "c": 7.413, "beta": 96.95}, "sites": [["Rb", "4e", 0.0923, 0.2378, 0.4854], ["Rb", "4e", 0.3921, 0.1026, 0.8434], ["Be", "4e", 0.2298, 0.5805, 0.9247], ["H", "4e", 0.0867, 0.5182, 0.7083], ["H", "4e", 0.1826, 0.5875, 0.6139], ["H", "4e", 0.2914, 0.7367, 0.4049], ["H", "4e", 0.4039, 0.6796, 0.9653], ["S", "4e", 0.1274, 0.5551, 0.2603], ["S", "4e", 0.3662, 0.1064, 0.3462], ["O", "4e", 0.0099, 0.5904, 0.3059], ["O", "4e", 0.137, 0.0672, 0.7597], ["O", "4e", 0.1382, 0.6019, 0.0739], ["O", "4e", 0.1459, 0.5794, 0.727], ["O", "4e", 0.2223, 0.6045, 0.3916], ["O", "4e", 0.2764, 0.1811, 0.2502], ["O", "4e", 0.3037, 0.0316, 0.472], ["O", "4e", 0.32, 0.6855, 0.9117], ["O", "4e", 0.4225, 0.0361, 0.2203], ["O", "4e", 0.4525, 0.1728, 0.4672]], "relaxed_in": "r²SCAN", "starting_structure": "a calculated one from the Materials Project"}, "values": {"gap_slope_with_pressure_meV_per_GPa": 137, "gap_slope_with_log_volume_eV": -3.82, "least_direct_gap_slope_with_log_volume_eV": -3.83, "hydrostatic_bulk_modulus_GPa": 27.9}, "ground_state": {"method": "r²SCAN", "program": "dft", "energy_above_hull_meV_per_atom": 0, "band_gap_eV": 5.84, "magnetic_order": "none"}, "notes_on_the_results": {"notes": ["With 2% less and more volume (steps of 0.02 in ln V), and the shape and atoms relaxed, the pressure changes by +0.59 and −0.53 GPa, which is a bulk modulus of 27.9 GPa. Each 1% of volume changes a by 0.31%, b by 0.30% and c by 0.37%, and the angles too.", "The r²SCAN gap changes by +77 meV when squeezed and by −76 meV when stretched, so dE/d ln V is −3.82 eV and dE/dP is 136.8 meV per GPa.", "The gap stays direct, so the least direct gap has nearly the same slope."]}, "run_times": {"this_property": ["r²SCAN relaxation in a fixed cell, 9 runs (76 atoms, 40 k-points): from 54 s (2 steps) to 3.7 min (8 steps) on 16 vCPUs (Intel Xeon), summing to 15 min.", "r²SCAN single point with band energies, 3 runs (76 atoms, 12 k-points, bands at 22 k-points): 20 to 29 s each on 16 vCPUs (Intel Xeon), summing to 75 s.", "Together these used 4.3 vCPU-hours."]}}